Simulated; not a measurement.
{"formula": "CaPd4Zn2", "space_group": "Fmmm", "property": "optical response and colour of a metal", "method": {"name": "r²SCAN", "program": "dft", "known_error": "In our tests on 21 metals, its reflectance near 633 nm missed the measured one by 4 percentage points in the median, but by 19 to 28 in copper, TiN and AuAl₂, and in an earlier test by 38 in VN."}, "notes": ["The spectrum is that of independent particles, without local fields or spin–orbit coupling. The free electrons' damping isn't calculated, but taken as 0.1 eV. The transitions between bands are smeared by 0.1 eV, and their lifetimes, which would smooth peaks and dips, are left out.", "A reflectance is a flat surface's at normal incidence, and the colour is that of its mirror reflection in daylight. They and ε are means over polarisations. The film is free-standing and has that mean ε, and the sunlight is AM1.5G. The sphere is far smaller than the wavelength, and a value for a range is a mean over photon energy.", "The lowest plasmon is taken as the first energy at which ε₁ rises through zero with an ε₂ under 2, or under 5 if that zero is sharp. The strongest peak of energy loss can lie far higher. Over 8 eV ε₁ often grazes zero, so the plasmon can be many eV wide, and another zero could have counted. Its energy hasn't been tested against measurement."], "values": {"unscreened_plasma_energy_of_free_electrons_eV": 4.77, "least_unscreened_plasma_energy_over_polarisations_eV": 4.01, "polarisation_of_plasmon_and_onset": "along b", "lowest_plasmon_eV": 8.82, "interband_onset_eV": null, "reflectance_percent": {"450 nm": 53, "550 nm": 59, "633 nm": 59, "650 nm": 59}, "permittivity_at_633_nm": {"ε1": -6.1, "ε2": 18}, "interband_ε2": {"0.5 eV": 28, "0.75 eV": 43, "1 eV": 41, "1.25 eV": 26, "1.5 eV": 26, "2 eV": 17, "3 eV": 10, "5 eV": 4.7}, "plasmonic_quality_−ε1/ε2_at_633_nm": 0.34, "colour_CIELAB": {"L*": 81, "a*": -2, "b*": 4, "C*": 5}, "sunlight_absorbed_by_an_opaque_piece_percent": 37, "daylight_through_a_10_nm_film_percent": 26, "width_of_hyperbolic_range_eV": 0.0, "absorption_of_a_small_sphere_in_water_um2_per_um3": {"400 to 700 nm": 20, "700 to 1350 nm": 5.1}, "mean_interband_ε2_from_800_to_2500_nm": 34}, "structure": {"cell": {"a": 5.396, "b": 8.685, "c": 9.888}, "sites": [["Ca", "4a", 0, 0, 0], ["Pd", "8f", 0.25, 0.25, 0.25], ["Pd", "8h", 0, 0.3164, 0], ["Zn", "8i", 0, 0, 0.3047]], "relaxed_in": "r²SCAN", "starting_structure": "a calculated one from the Alexandria database"}, "ground_state": {"method": "r²SCAN", "program": "dft", "energy_above_hull_meV_per_atom": 98, "magnetic_order": "none"}, "notes_on_the_results": {"notes": ["The free electrons' plasma energy is 4.77 eV (4.0 along a, 5.7 along b and 4.4 along c). The plasmon is given for light polarised along b, where the crystal conducts best. That polarisation's ε₁ first rises through zero at 8.38 eV, but with an ε₂ of 2.1 that is too damped to count as a plasmon. With such a loss a zero counts only if its width is under a fifth of its energy, and this one's width is 5.62 eV. The lowest zero that is sharp, or has little loss, is the plasmon at 8.82 eV.", "Up to 8 eV, the mean ε₂ of the transitions between bands has a local peak of 46 at 0.8 eV. For light polarised along b, the ε₂ of the transitions between bands is already over 1 at 0.3 eV, the lowest energy that is looked at, so no onset is given. A clear window, in which it stays under 1 just above the plasmon, is looked for only where the plasmon lies under 5 eV.", "At 633 nm, by axis, ε is −3.7 + 17i along a, −2.8 + 17i along b and −12 + 19i along c. Depending on the polarisation, it reflects 56% along a, 55% along b and 67% along c, a contrast of 13 points by the unrounded values.", "The absorption of a small sphere of it in water has no strong, clear peak between 0.5 and 5 eV, but rises to 87 μm² per μm³ by 5 eV. The sphere's plasmon needs ε₁ near −3.5 and a small ε₂.", "From 6.31 eV to 8 eV, the highest that is looked at, ε₁ is negative for one polarisation and positive for another, and that is the widest of several such stretches. But to count as hyperbolic it has to be larger in size than ε₂ in both, and no such range is 0.05 eV wide. Within that stretch it comes nearest at 7.12 eV, where ε is 0.55 + 2.8i along a, −0.92 + 2.1i along b and 0.82 + 2.9i along c."]}, "run_times": {"this_property": ["r²SCAN single point with independent-particle optics (7 atoms, 500 k-points, 115 bands, k·p interpolation between the k-points): 1.8 min on 4 vCPUs (Intel Xeon)."]}}